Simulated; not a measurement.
{"material": "amorphous SiO₂/largely crystalline HfO₂ with an oxide layer of 75% Th and 25% B", "family": "dipole layers between amorphous silica and largely crystalline hafnia", "design": {"dopant": "B", "codopant": "Th", "share": 75}, "added_cations_1e14_per_cm2": {"B": 1.81, "Th": 5.44}, "method": "Learned potentials made this structure. NEP89 quenched the two films, and PET-MAD relaxed them, and then, with every mass set to 25 u, melted the middle of the stack at 5000 K, held it at 3200 K for 4.5 ps, cooled it to 1400 K in 9 ps and then to 100 K, and relaxed it. r²SCAN at 500 eV (PAW, Γ point, dipole correction) then relaxed it for up to 12 steps, towards 0.12 eV/Å. Atoms tagged 0 stayed where the potentials put them, and those tagged 2 moved as one body. The undoped stacks' and crystalline oxides' values were calculated beforehand in the DFT code, with the same PAW files. A threshold shift is the vacuum step of a blank, which is the same stack with a layer of HfO₂, less this stack's.", "check_against_measurements": "This method missed its check: for six elements, differences between mean shifts were 0.32 V off, where 0.25 was allowed and predicting no change gives 0.44. That supports a large change's direction, and not its size. The other quantities are unchecked. No measured shift was compared for B. No measured shift was compared for Th.", "limits": "There is no silicon channel, gate metal or fixed charge, and the layer was put at the interface by hand. The potentials have no explicit long-range electrostatics. PET-MAD's energies favour large dipoles more than r²SCAN's do, so it probably exaggerates differences between layers. The slab's free faces can set its gap. The melt's height is fixed by an assumed volume for each oxide, which the added thickness mostly repeats.", "note": "This is one small glass. Its step scatters from glass to glass by 0.6 to 1.2 V, depending on the layer, so only the mean of many is a prediction. A state's shares are as the DFT code divides it among the atoms, and another division would give other shares.", "zero_of_the_shifts": "The blank only adds HfO₂ to HfO₂, which should shift nothing, yet its vacuum step lies 0.26 ± 0.05 V from that of the stack with no layer, for an unknown cause. So the zero of these shifts is unsure by about that much, and those from the blank were mostly more negative than the measured ones.", "threshold_shift_of_all_cells_V": {"mean": -0.376, "standard_error": 0.064, "cells": 128, "mean_from_the_stack_with_no_layer": -0.111}, "r2SCAN": {"vacuum_step_hafnia_less_silica_eV": -2.018, "slab_gap_eV": 4.029, "highest_filled_state_shares": {"O": 0.92, "Si": 0.01, "Hf": 0.01, "Th": 0.06, "B": 0.0}, "lowest_empty_state_shares": {"O": 0.4, "Si": 0.0, "Hf": 0.59, "Th": 0.0, "B": 0.0}, "threshold_shift_V": 0.59, "largest_force_left_eV_per_angstrom": 0.098, "dopants": {"B": {"effective_coordination_number": 3.0, "oxygen_bond_angstrom": 1.369, "share_of_its_oxygens_on_Si": 0.6, "share_of_its_oxygens_on_Hf": 0.0}, "Th": {"effective_coordination_number": 6.21, "oxygen_bond_angstrom": 2.357, "share_of_its_oxygens_on_Si": 0.33, "share_of_its_oxygens_on_Hf": 0.56}}, "Si_O_Si_bridges": 42, "oxygens_on_one_Si": 12, "O_O_bonds": 0}, "structure_from_the_learned_potentials": {"cell_angstrom": [10.5, 10.5, 30.0], "elements": "O Si Si Si O O O Si O O O Si Si O Si O Si Si Si O Si O O Si O O O Si Si O O O O O Si O O Si O O Si O O O O Si O O Si O O O O Si O Si O O O Si Si O O Si O O O O O O O O O O O O O O O Hf O O O Hf O O O Hf O O Hf O Hf O O O O Hf O O O Hf O O Hf O O Hf Hf Hf O O O Hf O Hf O O O O O Hf Hf Hf Hf O O O Hf Hf O O Hf O O O Hf Hf Hf O Hf O O O O O O Th O O O O Th O Th B O O O O Th O Th Th O O B", "tags": "00111100000110111001000110100110001110100111110011010100111110001101111012212111111212121221211121122221122121122121221212122111122212221121222111111111111111111111111", "positions_angstrom": [[3.377, 3.662, 6.14], [4.443, 4.417, 7.124], [7.033, 6.376, 9.327], [3.224, 9.405, 12.243], [9.17, 4.922, 14.211], [0.845, 6.922, 12.763], [4.053, 10.207, 8.589], [3.452, 9.07, 7.586], [10.32, 10.194, 5.954], [0.429, 7.787, 7.237], [9.6, 4.135, 7.452], [4.577, 6.993, 13.536], [4.746, 0.299, 9.934], [0.727, 4.237, 5.496], [5.154, 5.102, 15.628], [4.292, 9.767, 11.1], [0.651, 8.062, 11.619], [1.226, 7.245, 8.585], [0.24, 4.218, 8.57], [4.982, 5.965, 16.985], [5.361, 7.169, 7.068], [0.87, 9.965, 8.409], [9.397, 2.346, 5.463], [8.183, 7.935, 11.702], [0.814, 1.291, 10.218], [4.699, 8.564, 6.682], [7.19, 9.132, 11.26], [9.644, 3.925, 5.865], [10.428, 0.563, 9.084], [1.667, 9.331, 11.81], [8.994, 0.098, 9.74], [4.219, 6.012, 7.001], [7.773, 5.666, 8.096], [6.551, 6.678, 6.076], [0.917, 2.767, 10.87], [7.064, 4.412, 12.544], [10.315, 3.668, 10.045], [0.819, 9.331, 6.908], [3.448, 7.925, 12.869], [2.749, 7.837, 8.424], [1.814, 3.294, 6.343], [8.094, 6.958, 10.39], [3.351, 0.116, 13.326], [9.648, 8.615, 11.733], [6.8, 1.244, 18.815], [5.85, 4.931, 11.632], [6.019, 4.172, 6.731], [0.948, 5.666, 8.682], [7.722, 0.073, 10.774], [4.052, 1.734, 10.073], [9.992, 1.498, 7.83], [7.827, 7.407, 13.164], [1.41, 1.772, 5.933], [3.822, 3.315, 10.112], [2.364, 9.515, 6.458], [7.235, 5.285, 6.586], [5.322, 6.309, 12.295], [2.295, 3.539, 10.587], [0.778, 7.656, 10.069], [8.63, 0.54, 13.743], [7.631, 4.472, 14.069], [4.112, 3.984, 8.649], [5.928, 7.349, 8.596], [10.37, 1.303, 6.249], [6.28, 5.204, 10.116], [0.778, 2.601, 12.482], [1.483, 3.366, 7.941], [8.243, 0.785, 12.161], [6.363, 0.605, 10.009], [9.701, 1.77, 14.044], [4.662, 3.87, 11.392], [8.346, 4.826, 5.47], [3.493, 4.366, 18.752], [3.378, 5.406, 22.72], [10.376, 0.154, 22.716], [10.372, 1.608, 19.039], [6.876, 7.933, 22.529], [3.275, 1.656, 18.981], [4.938, 0.34, 17.009], [3.332, 8.194, 20.391], [8.568, 1.553, 20.806], [1.632, 6.884, 20.69], [3.585, 7.018, 18.778], [10.377, 3.932, 24.105], [10.148, 6.765, 18.853], [8.626, 2.638, 24.477], [5.164, 4.072, 20.612], [1.627, 1.268, 22.999], [3.209, 9.569, 18.694], [5.126, 7.89, 24.485], [3.378, 3.93, 24.102], [0.121, 9.499, 18.704], [5.129, 1.267, 22.999], [6.926, 4.182, 18.773], [1.586, 1.596, 20.903], [8.592, 4.119, 20.777], [3.376, 2.679, 22.516], [8.713, 0.333, 18.742], [5.091, 6.782, 20.853], [1.631, 5.078, 24.536], [3.377, 0.152, 22.713], [8.627, 6.524, 23.016], [1.626, 2.638, 24.47], [6.186, 8.51, 16.994], [0.007, 2.619, 17.143], [8.627, 10.334, 24.533], [10.378, 5.408, 22.724], [6.867, 8.066, 20.461], [10.376, 9.187, 24.112], [1.625, 0.37, 19.228], [2.469, 9.732, 15.33], [5.127, 2.636, 24.471], [10.37, 2.683, 22.518], [8.553, 5.459, 19.301], [5.128, 5.077, 24.535], [10.413, 8.15, 20.34], [10.368, 7.934, 22.53], [8.624, 7.891, 24.491], [1.537, 4.102, 20.386], [6.876, 2.681, 22.517], [8.636, 9.81, 17.048], [8.626, 1.271, 23.002], [6.862, 2.802, 20.384], [5.129, 6.519, 23.013], [6.878, 3.93, 24.104], [8.435, 9.289, 20.07], [4.038, 5.785, 14.549], [10.065, 4.097, 18.617], [4.876, 0.409, 19.004], [3.377, 9.186, 24.108], [6.879, 5.406, 22.721], [1.628, 10.333, 24.53], [10.33, 3.002, 20.507], [5.126, 10.333, 24.531], [1.624, 7.891, 24.483], [8.629, 5.079, 24.537], [5.185, 5.499, 19.086], [3.338, 3.087, 20.41], [6.877, 9.185, 24.111], [1.105, 0.932, 17.108], [1.627, 6.52, 23.013], [6.878, 0.153, 22.716], [3.375, 7.931, 22.528], [8.662, 6.825, 20.917], [1.759, 7.242, 16.527], [9.468, 9.737, 14.31], [5.299, 8.013, 14.572], [1.63, 5.61, 18.403], [7.252, 0.296, 14.604], [7.433, 3.015, 14.679], [6.952, 6.726, 18.986], [5.025, 3.539, 15.906], [4.11, 8.348, 16.67], [6.652, 5.482, 14.983], [7.544, 8.341, 15.231], [2.441, 0.173, 14.342], [9.652, 7.373, 15.722], [5.14, 1.552, 20.814], [1.402, 1.095, 14.308], [5.262, 9.28, 20.19], [6.488, 1.831, 16.203], [8.686, 1.986, 17.085], [0.513, 5.937, 14.728], [0.301, 9.333, 16.261], [0.932, 4.285, 16.379], [1.63, 9.386, 20.685], [0.485, 1.801, 13.559]]}, "structure_after_r2SCAN": {"cell_angstrom": [10.5, 10.5, 30.0], "elements": "O Si Si Si O O O Si O O O Si Si O Si O Si Si Si O Si O O Si O O O Si Si O O O O O Si O O Si O O Si O O O O Si O O Si O O O O Si O Si O O O Si Si O O Si O O O O O O O O O O O O O O O Hf O O O Hf O O O Hf O O Hf O Hf O O O O Hf O O O Hf O O Hf O O Hf Hf Hf O O O Hf O Hf O O O O O Hf Hf Hf Hf O O O Hf Hf O O Hf O O O Hf Hf Hf O Hf O O O O O O Th O O O O Th O Th B O O O O Th O Th Th O O B", "tags": "00111100000110111001000110100110001110100111110011010100111110001101111012212111111212121221211121122221122121122121221212122111122212221121222111111111111111111111111", "positions_angstrom": [[3.377, 3.662, 6.14], [4.443, 4.417, 7.124], [7.024, 6.378, 9.309], [3.094, 9.522, 12.148], [8.941, 5.034, 14.299], [0.732, 7.054, 12.691], [4.053, 10.207, 8.589], [3.452, 9.07, 7.586], [10.32, 10.194, 5.954], [0.429, 7.787, 7.237], [9.6, 4.135, 7.452], [4.366, 7.076, 13.378], [4.711, 0.357, 9.906], [0.727, 4.237, 5.496], [4.86, 5.222, 15.493], [4.256, 9.864, 11.106], [0.555, 8.178, 11.543], [1.226, 7.245, 8.585], [0.24, 4.218, 8.57], [4.629, 6.111, 16.822], [5.361, 7.169, 7.068], [0.87, 9.965, 8.409], [9.397, 2.346, 5.463], [8.102, 8.014, 11.628], [0.776, 1.316, 10.231], [4.699, 8.564, 6.682], [7.12, 9.204, 11.148], [9.644, 3.925, 5.865], [10.428, 0.563, 9.084], [1.541, 9.478, 11.695], [8.968, 0.102, 9.678], [4.219, 6.012, 7.001], [7.773, 5.666, 8.096], [6.551, 6.678, 6.076], [0.847, 2.804, 10.851], [6.991, 4.597, 12.471], [10.254, 3.689, 10.022], [0.819, 9.331, 6.908], [3.253, 8.012, 12.707], [2.749, 7.837, 8.424], [1.814, 3.294, 6.343], [8.067, 6.98, 10.371], [3.181, 0.207, 13.271], [9.553, 8.722, 11.666], [6.387, 1.496, 18.631], [5.746, 5.017, 11.559], [6.019, 4.172, 6.731], [0.948, 5.666, 8.682], [7.669, 0.14, 10.662], [3.977, 1.763, 10.059], [9.992, 1.498, 7.83], [7.691, 7.502, 13.078], [1.41, 1.772, 5.933], [3.762, 3.34, 10.102], [2.364, 9.515, 6.458], [7.235, 5.285, 6.586], [5.159, 6.403, 12.162], [2.235, 3.564, 10.59], [0.71, 7.699, 10.027], [8.423, 0.69, 13.62], [7.417, 4.607, 14.031], [4.112, 3.984, 8.649], [5.928, 7.349, 8.596], [10.37, 1.303, 6.249], [6.226, 5.218, 10.057], [0.586, 2.72, 12.447], [1.483, 3.366, 7.941], [8.147, 0.915, 12.028], [6.317, 0.688, 9.914], [9.482, 1.922, 14.006], [4.593, 3.914, 11.377], [8.346, 4.826, 5.47], [3.112, 4.61, 18.599], [2.958, 5.731, 22.534], [9.957, 0.48, 22.531], [9.995, 1.89, 18.854], [6.456, 8.258, 22.344], [2.87, 1.915, 18.793], [4.563, 0.484, 16.839], [2.926, 8.465, 20.204], [8.173, 1.856, 20.618], [1.227, 7.175, 20.509], [3.22, 7.258, 18.606], [9.958, 4.257, 23.92], [9.75, 7.048, 18.69], [8.206, 2.963, 24.291], [4.772, 4.349, 20.462], [1.207, 1.594, 22.814], [2.787, 9.816, 18.52], [4.706, 8.216, 24.299], [2.958, 4.255, 23.916], [-0.294, 9.788, 18.564], [4.709, 1.592, 22.814], [6.528, 4.441, 18.608], [1.183, 1.891, 20.726], [8.185, 4.42, 20.607], [2.956, 3.004, 22.33], [8.332, 0.602, 18.539], [4.68, 7.076, 20.692], [1.211, 5.403, 24.35], [2.957, 0.477, 22.528], [8.207, 6.849, 22.831], [1.206, 2.963, 24.284], [5.882, 8.67, 16.835], [-0.387, 2.863, 16.957], [8.208, 10.66, 24.348], [9.958, 5.733, 22.538], [6.459, 8.346, 20.273], [9.956, 9.512, 23.926], [1.23, 0.643, 19.073], [2.191, 9.807, 15.213], [4.707, 2.962, 24.286], [9.95, 3.008, 22.333], [8.151, 5.737, 19.124], [4.708, 5.402, 24.349], [9.988, 8.438, 20.161], [9.948, 8.26, 22.345], [8.204, 8.217, 24.306], [1.13, 4.379, 20.199], [6.456, 3.006, 22.331], [8.281, 10.072, 16.86], [8.207, 1.596, 22.816], [6.455, 3.076, 20.186], [4.709, 6.844, 22.827], [6.459, 4.255, 23.919], [8.012, 9.574, 19.884], [3.79, 5.868, 14.362], [9.643, 4.375, 18.428], [4.465, 0.667, 18.816], [2.957, 9.511, 23.923], [6.459, 5.731, 22.536], [1.208, 10.658, 24.345], [9.914, 3.294, 20.313], [4.706, 10.658, 24.346], [1.204, 8.216, 24.298], [8.209, 5.404, 24.352], [4.796, 5.745, 18.93], [2.944, 3.349, 20.224], [6.457, 9.51, 23.925], [0.697, 1.168, 16.924], [1.207, 6.846, 22.828], [6.458, 0.478, 22.531], [2.955, 8.256, 22.342], [8.248, 7.122, 20.739], [1.449, 7.398, 16.396], [9.248, 9.89, 14.188], [5.06, 8.1, 14.427], [1.244, 5.858, 18.275], [6.998, 0.422, 14.389], [7.158, 3.122, 14.539], [6.54, 6.983, 18.829], [4.716, 3.661, 15.765], [3.813, 8.511, 16.523], [6.382, 5.595, 14.906], [7.278, 8.493, 15.092], [2.208, 0.245, 14.227], [9.375, 7.599, 15.611], [4.715, 1.839, 20.63], [1.161, 1.139, 14.178], [4.853, 9.555, 19.995], [6.149, 1.921, 15.99], [8.293, 2.223, 16.939], [0.288, 6.129, 14.646], [-0.015, 9.542, 16.152], [0.666, 4.502, 16.298], [1.225, 9.677, 20.531], [0.264, 1.909, 13.49]]}, "run_times": ["melt and quench of 2 cells with the learned potential PET-MAD, 64 runs (167 atoms): 2,367 to 5,486 s each on 4 vCPUs (AMD EPYC, Intel Xeon).", "r²SCAN relaxation, 128 runs (167 atoms): 151 to 1,305 s each on 16 vCPUs (AMD EPYC, Intel Xeon).", "HSE06 single point, 4 runs (167 atoms): 779 to 1,494 s each on 16 vCPUs (AMD EPYC, Intel Xeon)."]}